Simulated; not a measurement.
{"formula": "Zr3AgC", "space_group": "Cmcm", "property": "plasma frequency and Fermi velocity", "method": {"name": "r²SCAN", "program": "The DFT code and BoltzTraP2 26.3.1", "known_error": "In our tests on 28 metals, its plasma frequencies missed the measured ones by 13% in the median and were mostly too high, most of all in the magnets Fe and FeSn, at 1.7 and 2.6 times the measured."}, "notes": ["BoltzTraP2 interpolated the bands from 220 irreducible k-points. The sums over the Fermi surface are at 300 K, without spin–orbit coupling. The plasma frequency is Drude's, unscreened. All electrons are taken to have one mean free path λ, which isn't calculated. Correlations that make electrons heavier are left out."], "structure": {"cell": {"a": 3.371, "b": 11.924, "c": 9.128}, "sites": [["Zr", "4c", 0, 0.0489, 0.25], ["Zr", "8f", 0, 0.3764, 0.0518], ["Ag", "4c", 0, 0.7484, 0.25], ["C", "4a", 0, 0, 0]], "relaxed_in": "r²SCAN", "starting_structure": "a calculated one from the Alexandria database"}, "values": {"plasma_frequency_eV": 2.81, "rms_fermi_velocity_1e5_m_per_s": 3.03, "resistivity_times_mean_free_path_1e-16_ohm_m2": 20.1, "lowest_plasma_frequency_eV": 2.58, "highest_plasma_frequency_eV": 3.19, "resistivity_times_mean_free_path_along_best_axis_1e-16_ohm_m2": 16.7, "resistivity_times_mean_free_path_along_worst_axis_1e-16_ohm_m2": 23.1}, "ground_state": {"method": "r²SCAN", "program": "dft", "energy_above_hull_meV_per_atom": 16, "magnetic_order": "none"}, "notes_on_the_results": {"notes": ["The plasma frequency is 3.19 eV along a, 2.62 along c and 2.58 along b, with a root mean square of 2.81. On their own k-mesh, these sums have 0.60 states per eV and atom at the Fermi level.", "The resistivity times λ is 16.7 × 10⁻¹⁶ Ω m² along a, 21.8 along c and 23.1 along b, with a harmonic mean of 20.1."]}, "run_times": {"this_property": ["r²SCAN single point with band energies, 3 runs (10 atoms, 288 k-points): from 11 s (bands at 88 k-points) to 26 s (bands at 320 k-points) on 16 vCPUs, summing to 48 s.", "BoltzTraP2, band interpolation and Boltzmann transport, 2 runs (10 atoms, 7 bands): 4 s (88 irreducible k-points) and 4 s (220 irreducible k-points) on 4 vCPUs (AMD EPYC).", "Together these used 13 vCPU-minutes."]}}